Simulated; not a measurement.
{"formula": "Ba2SrAu", "space_group": "Cmcm", "property": "Bader charges", "method": {"name": "r²SCAN, with Bader's analysis of the density", "program": "our DFT code", "known_error": "In our tests on over 100 crystals, our DFT code's and VASP's mean charges of an element differed by 0.01 e in the median, and by about 0.3 e at most, in perchlorates, where our DFT code's match a calculation with all the electrons."}, "notes": ["A Bader charge is not an oxidation state: in a salt it's usually smaller, and in an alloy it also counts how the atoms share the space.", "Our own script averages the atoms' charges, and gives any maximum of the density on a bond between two like atoms of a non-metal or metalloid to those atoms.", "The values leave out spin–orbit coupling.", "The remaining notes are on the crystal's structure and ground state.", "r²SCAN can give a metal moments that are too large, or that the real one lacks, and can choose the wrong order."], "caution": "Some of these results are doubtful; see the notes after them.", "values": {"mean_charges_e": null}, "structure": {"cell": {"a": 4.417, "b": 14.663, "c": 11.398}, "sites": [["Ba", "8f", 0, 0.1405, 0.0747], ["Sr", "4c", 0, 0.4054, 0.25], ["Au", "4c", 0, 0.7515, 0.25]], "relaxed_in": "r²SCAN", "starting_structure": "a calculated one from the Alexandria database"}, "ground_state": {"method": "r²SCAN", "program": "our DFT code", "energy_above_hull_meV_per_atom": 24, "magnetic_order": "ferromagnetic", "kind_of_order_is_decided_in_this_method": false}, "notes_on_the_results": {"notes": ["A run for this analysis departs from the ground state's: a moment differs by 0.21 μB. So one of the two isn't converged, or they are in different states. For that reason its figures, which follow, don't count as the crystal's values.", "Bader charges, in e, as each element's mean: Ba +0.78, Sr +0.48 and Au −2.04.", "The atoms' regions have mean volumes, in Å³, of: Ba 42.8, Sr 46.2 and Au 52.7.", "The remaining notes are on the crystal's structure and ground state.", "Another structure of this formula, one from Alexandria in space group Pnna, lies 12 meV per atom below the crystal.", "The magnetic order is undecided, since no order with opposed spins was tried."]}, "run_times": {"this_property": ["Our DFT code, r²SCAN single point with Bader charges (8 atoms, 288 k-points, spin-polarised): 1.7 min on 16 vCPUs (AMD EPYC)."]}}